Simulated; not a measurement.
{"formula": "YTiNi", "space_group": "P4/nmm", "property": "optical response and colour of a metal", "method": {"name": "r²SCAN", "program": "dft", "known_error": "In our tests on 21 metals, its reflectance near 633 nm missed the measured one by 4 percentage points in the median, but by 19 to 28 in copper, TiN and AuAl₂, and in an earlier test by 38 in VN."}, "notes": ["The spectrum is that of independent particles, without local fields or spin–orbit coupling. The free electrons' damping isn't calculated, but taken as 0.1 eV. The transitions between bands are smeared by 0.1 eV, and their lifetimes, which would smooth peaks and dips, are left out.", "A reflectance is a flat surface's at normal incidence, and the colour is that of its mirror reflection in daylight. They and ε are means over polarisations. The film is free-standing and has that mean ε, and the sunlight is AM1.5G. The sphere is far smaller than the wavelength, and a value for a range is a mean over photon energy. The dip is the lowest clear local minimum from 390 to 750 nm, and its place is only rough.", "The lowest plasmon is taken as the first energy at which ε₁ rises through zero with an ε₂ under 2, or under 5 if that zero is sharp. The strongest peak of energy loss can lie far higher. Over 8 eV ε₁ often grazes zero, so the plasmon can be many eV wide, and another zero could have counted. Its energy hasn't been tested against measurement."], "structure": {"origin_choice": 2, "cell": {"a": 4.316, "c": 6.237}, "sites": [["Y", "2c", 0.25, 0.25, 0.3726], ["Ti", "2a", 0.75, 0.25, 0], ["Ni", "2c", 0.25, 0.25, 0.8146]], "relaxed_in": "r²SCAN", "starting_structure": "a calculated one from the Alexandria database"}, "values": {"unscreened_plasma_energy_of_free_electrons_eV": 3.34, "least_unscreened_plasma_energy_over_polarisations_eV": 3.03, "polarisation_of_plasmon_and_onset": "across c", "lowest_plasmon_eV": 14.05, "interband_onset_eV": null, "reflectance_percent": {"450 nm": 46, "550 nm": 48, "633 nm": 48, "650 nm": 48}, "permittivity_at_633_nm": {"ε1": 3.9, "ε2": 17}, "dip_in_reflectance": {"wavelength_nm": 460, "reflectance_percent": 45}, "interband_ε2": {"0.5 eV": 34, "0.75 eV": 17, "1 eV": 21, "1.25 eV": 25, "1.5 eV": 24, "2 eV": 17, "3 eV": 17, "5 eV": 8.4}, "colour_CIELAB": {"L*": 75, "a*": 0, "b*": 1, "C*": 1}, "sunlight_absorbed_by_an_opaque_piece_percent": 48, "daylight_through_a_10_nm_film_percent": 26, "width_of_hyperbolic_range_eV": 0.0, "absorption_of_a_small_sphere_in_water_um2_per_um3": {"400 to 700 nm": 14, "700 to 1350 nm": 5.4}, "mean_interband_ε2_from_800_to_2500_nm": 23}, "ground_state": {"method": "r²SCAN", "program": "dft", "energy_above_hull_meV_per_atom": 0, "magnetic_order": "none"}, "notes_on_the_results": {"notes": ["The free electrons' plasma energy is 3.34 eV (3.5 across c and 3.0 along c). The plasmon is given for light polarised across c, where the crystal conducts best. That polarisation's ε₁ first rises through zero at 0.80 eV, but with an ε₂ of 18 that is too damped to count as a plasmon. The lowest zero that is sharp, or has little loss, is the plasmon at 14.05 eV.", "Up to 8 eV, the mean ε₂ of the transitions between bands has local peaks of 26 at 1.4 eV and 3.9 at 7.6 eV. For light polarised across c, the ε₂ of the transitions between bands is already over 1 at 0.3 eV, the lowest energy that is looked at, so no onset is given. A clear window, in which it stays under 1 just above the plasmon, is looked for only where the plasmon lies under 5 eV.", "At 633 nm, by axis, ε is 6.3 + 16i across c and −0.97 + 20i along c. Depending on the polarisation, it reflects 45% across c and 55% along c, a contrast of 9 points by the unrounded values.", "The absorption of a small sphere of it in water has no strong, clear peak between 0.5 and 5 eV, but rises to 62 μm² per μm³ by 5 eV. The sphere's plasmon needs ε₁ near −3.5 and a small ε₂.", "From 1.86 eV to 2.24 eV, ε₁ is negative for one polarisation and positive for another, and that is the widest of several such stretches. But to count as hyperbolic it has to be larger in size than ε₂ in both, and no such range is 0.05 eV wide. Within that stretch it comes nearest at 2.12 eV, where ε is 6.2 + 18i across c and −1.8 + 16i along c."]}, "run_times": {"this_property": ["r²SCAN single point with independent-particle optics (6 atoms, 490 k-points, 65 empty bands): 8.7 min on 4 vCPUs (AMD EPYC)."]}}